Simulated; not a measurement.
{"formula": "SrPd5Ga2", "space_group": "Immm", "property": "vacancy", "of": {"defect": "Pd vacancy", "site": ["Pd", "2d", 0.5, 0, 0.5], "charge": 0}, "method": {"name": "r²SCAN supercell, relaxed in a fixed cell", "program": "dft", "known_error": "In 25 pure metals the vacancy's energy was 0.3 eV from the measured one on average and up to 1.1 eV off; no alloy or metallic compound was checked, and of magnetic compounds only two oxides, whose O vacancies were 0.3 and 0.9 eV too high."}, "notes": ["It is in a supercell of 64 atoms that repeats every 10.7 Å.", "In the compound the chemical potential of Pd is at most its element's, and wherever it is lower, the vacancy costs less by as much.", "An element's sites are numbered in the order in which the structure lists them."], "values": {"formation_energy_with_its_atom_put_in_its_element_eV": 1.37, "the_same_with_no_atom_moved_eV": 1.85, "element_as": "fcc Pd (space group Fm-3m, ferromagnetic in r²SCAN, unlike the real metal; the moments lower that metal by about 10 meV per Pd atom)", "change_of_net_moment_muB": 0.0}, "structure": {"cell": {"a": 3.986, "b": 7.079, "c": 10.135}, "sites": [["Sr", "2a", 0, 0, 0], ["Pd", "2d", 0.5, 0, 0.5], ["Pd", "8l", 0, 0.1943, 0.3535], ["Ga", "4j", 0.5, 0, 0.2617]], "relaxed_in": "r²SCAN", "starting_structure": "a calculated one from the Alexandria database"}, "ground_state": {"method": "r²SCAN", "program": "dft", "energy_above_hull_meV_per_atom": 23, "magnetic_order": "none"}, "notes_on_the_results": {"notes": ["Of the sites that DFT relaxed, the cheapest is Pd1.", "Relaxing moves the nearest atoms: 2 Ga by 0.48 Å inwards; 8 Pd by 0.03 Å outwards.", "A learned potential (PET-OMat) gave DFT its first guesses, and found no other low minimum by pushing the atoms around this vacancy. From the undistorted crystal, DFT reached the same energy. Also relaxed: Pd2, 0.17 eV higher (its largest move is Pd's 0.13 Å)."]}, "run_times": {"this_property": ["The learned potential PET-OMat, relaxations of a supercell with a vacancy (63 atoms, 2 defect positions): 31 s on 16 vCPUs (Intel Xeon).", "r²SCAN relaxation in a fixed cell, 4 runs (16 k-points): from 33 s to 53 s (both of those: 63 atoms, 4 steps) on 16 vCPUs (AMD EPYC), summing to 2.8 min.", "r²SCAN single point, 11 runs: from 35 s (8 atoms, 1,024 k-points) to 5.4 min (63 atoms, 128 k-points) on 16 vCPUs, summing to 20 min.", "r²SCAN single point (8 atoms, 128 k-points): 13 s on 4 vCPUs (AMD EPYC).", "Together these used 6.2 vCPU-hours.", "Its runs, timed or not, include those on the perfect crystal, but not any shared ones behind its element's energy."]}}